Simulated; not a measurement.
{"formula": "CaFeF6", "space_group": "P-1", "property": "phonon spectrum", "method": {"name": "harmonic phonons by finite displacements in r²SCAN+U", "program": "Our DFT code for the forces and phonopy 4.13 for the interpolation, with our own scripts for the force constants and sums", "known_error": "In our tests of r²SCAN, 11 of 136 crystals with a measured structure had an imaginary mode, and in 7 crystals whose lowest mode was at 20i to 73i cm⁻¹, VASP's lay within 9 cm⁻¹ of it."}, "notes": ["The force constants are from frozen waves at 8 distinct wavevectors, on a superlattice that is at least 9 Å across.", "The LO–TO splitting is from Born charges and ε∞ found by perturbation theory in our DFT code with PBEsol+U, on the crystal as relaxed in PBEsol+U, with a U of 3.5 eV on Fe, so the longitudinal modes and the highest frequency are less sure than the rest.", "The optical frequencies at Γ are without the shift of the longitudinal modes.", "The zone's boundary is listed only where a wave doubles the cell.", "The dispersion's lines are in the reciprocal axes of the conventional cell, and run from Γ up to the wave that doubles the primitive cell. A point with * is interpolated, which is least sure for the lowest branches, and can make a real mode imaginary. At ζ = 0 the longitudinal modes have their shift for that direction. On a superlattice under 10 Å across, a low mode with * can be off by half or more, as one was in our test of HfVGe.", "A negative frequency is an imaginary one.", "Wavevectors q are in the reciprocal axes of the conventional cell.", "The remaining notes are on the crystal's structure and ground state.", "In our tests on five chlorides and bromides, the gap in r²SCAN with a U was up to 1.5 eV too narrow. We have tested no fluoride, whose gap may be several eV too narrow.", "r²SCAN+U can choose the wrong magnetic order, or give one to a crystal that really has none.", "With a U, an order of the d orbitals can distort a crystal far more than it really does."], "caution": "Some of these results are doubtful; see the notes after them.", "values": {"has_imaginary_modes": true, "most_imaginary_frequency_cm-1": -45, "most_imaginary_at": "q = (0, 1/2, 0)", "highest_frequency_cm-1": 723, "optical_frequencies_at_gamma_cm-1": [105, 110, 128, 155, 169, 172, 191, 199, 225, 263, 271, 297, 306, 307, 336, 351, 480, 494, 548, 584, 651], "highest_longitudinal_frequency_at_gamma_cm-1": 723, "frequencies_at_zone_boundary_cm-1": {"q = (0, 1/2, 0)": [-45, 62, 74, 98, 106, 120, 143, 174, 192, 204, 205, 231, 274, 278, 300, 306, 315, 322, 341, 500, 520, 584, 601, 667], "q = (1/2, 0, 1/2)": [-29, 56, 81, 85, 92, 140, 140, 163, 177, 186, 205, 231, 263, 275, 279, 309, 310, 347, 371, 500, 523, 561, 578, 681], "q = (1/2, 1/2, 1/2)": [-28, 71, 78, 90, 105, 125, 165, 186, 202, 207, 223, 228, 255, 268, 292, 303, 319, 338, 341, 493, 506, 569, 579, 694], "q = (1/2, 1/2, 0)": [34, 49, 69, 83, 109, 128, 141, 166, 179, 210, 229, 239, 260, 262, 304, 306, 345, 352, 378, 507, 513, 559, 578, 666], "q = (1/2, 0, 0)": [37, 61, 66, 89, 109, 120, 158, 186, 199, 206, 217, 228, 259, 287, 293, 313, 318, 328, 338, 494, 500, 581, 589, 684], "q = (0, 1/2, 1/2)": [40, 48, 67, 89, 113, 138, 152, 162, 165, 203, 228, 246, 270, 288, 298, 309, 342, 372, 395, 489, 496, 574, 580, 668], "q = (0, 0, 1/2)": [48, 70, 78, 92, 96, 126, 130, 180, 191, 200, 204, 240, 244, 294, 299, 311, 313, 329, 334, 493, 512, 581, 584, 697]}, "dispersion_cm-1": {"(ζ, 0, 0)": {"ζ = 0": [0, 0, 0, 105, 110, 132, 155, 169, 174, 191, 219, 236, 271, 273, 297, 306, 308, 337, 365, 491, 494, 584, 595, 687], "ζ = 1/8*": [24, 31, 40, 98, 105, 137, 152, 158, 180, 195, 223, 238, 269, 276, 294, 304, 312, 334, 363, 491, 495, 583, 595, 687], "ζ = 1/4*": [44, 50, 69, 89, 97, 128, 147, 171, 185, 199, 222, 243, 263, 283, 291, 305, 315, 329, 356, 491, 498, 582, 594, 686], "ζ = 3/8*": [46, 59, 67, 91, 102, 120, 153, 185, 193, 203, 215, 239, 259, 287, 293, 311, 319, 322, 346, 493, 499, 581, 591, 685], "ζ = 1/2": [37, 61, 66, 89, 109, 120, 158, 186, 199, 206, 217, 228, 259, 287, 293, 313, 318, 328, 338, 494, 500, 581, 589, 684]}, "(0, ζ, 0)": {"ζ = 0": [0, 0, 0, 105, 110, 131, 169, 172, 173, 191, 201, 237, 267, 271, 297, 306, 319, 347, 354, 494, 515, 584, 604, 667], "ζ = 1/8*": [24, 33, 38, 95, 106, 137, 157, 170, 178, 193, 201, 241, 267, 272, 297, 305, 318, 344, 352, 495, 516, 584, 603, 667], "ζ = 1/4*": [37, 58, 69, 71, 103, 138, 144, 167, 186, 198, 200, 242, 271, 274, 297, 304, 315, 338, 347, 497, 518, 584, 602, 666], "ζ = 3/8*": [-24, 61, 72, 92, 103, 124, 145, 171, 193, 198, 203, 236, 274, 277, 298, 308, 310, 330, 343, 499, 520, 584, 601, 666], "ζ = 1/2": [-45, 62, 74, 98, 106, 120, 143, 174, 192, 204, 205, 231, 274, 278, 300, 306, 315, 322, 341, 500, 520, 584, 601, 667]}, "(0, 0, ζ)": {"ζ = 0": [0, 0, 0, 105, 110, 147, 159, 169, 174, 191, 200, 227, 271, 290, 297, 306, 316, 344, 353, 494, 501, 581, 584, 695], "ζ = 1/8*": [25, 30, 37, 101, 108, 141, 155, 164, 182, 191, 202, 228, 269, 291, 297, 305, 316, 342, 351, 493, 503, 581, 584, 696], "ζ = 1/4*": [46, 52, 69, 91, 103, 123, 157, 164, 175, 202, 209, 227, 264, 293, 297, 306, 315, 338, 345, 492, 508, 581, 584, 696], "ζ = 3/8*": [53, 66, 78, 91, 98, 117, 142, 177, 180, 199, 216, 229, 254, 294, 298, 309, 313, 332, 337, 493, 511, 581, 584, 697], "ζ = 1/2": [48, 70, 78, 92, 96, 126, 130, 180, 191, 200, 204, 240, 244, 294, 299, 311, 313, 329, 334, 493, 512, 581, 584, 697]}}, "density_of_states": {"bin_width_cm-1": 40, "percent_of_modes": [2, 9, 10, 6, 11, 9, 9, 13, 7, 2, 0, 0, 7, 2, 7, 1, 2, 2, 0], "percent_imaginary": 1.5}, "mean_frequency_cm-1": null, "zero_point_energy_meV_per_atom": null, "vibrational_entropy_J_per_K_mol_atoms": null, "isochoric_heat_capacity_J_per_K_mol_atoms": null}, "structure": {"cell": {"a": 4.872, "b": 5.281, "c": 5.384, "alpha": 66.87, "beta": 67.22, "gamma": 63.71}, "sites": [["Ca", "1a", 0, 0, 0], ["Fe", "1h", 0.5, 0.5, 0.5], ["F", "2i", 0.1433, 0.7197, 0.7141], ["F", "2i", 0.2763, 0.5595, 0.2782], ["F", "2i", 0.4076, 0.1536, 0.7355]], "relaxed_in": "r²SCAN+U (U = 2.5 eV on Fe)", "starting_structure": "a calculated one from the Materials Project"}, "ground_state": {"method": "r²SCAN+U", "program": "our DFT code", "energy_above_hull_meV_per_atom": 30, "magnetic_order": "ferromagnetic", "kind_of_order_is_decided_in_this_method": false}, "notes_on_the_results": {"notes": ["There are imaginary modes at 3 of the 8 wavevectors that were calculated. The lowest calculated mode is 45i cm⁻¹ at q = (0, 1/2, 0). It has 82% of its kinetic energy on F and 18% on Ca. F moves furthest. So the crystal would distort at 0 K, unless zero-point motion prevents it. Heat can make such a structure stable, which harmonic phonons can't show.", "The sums over the modes don't count as values, since they need every mode to be real. With every imaginary mode, which is 1.5% of all, taken as a real one of the same size, the sums over the zone give a mean frequency of 277 cm⁻¹, a zero-point energy of 51.5 meV per atom, and at 298 K an entropy of 26.4 and a heat capacity of 20.9 J/(K·mol of atoms). The lowest gap in the spectrum runs from 396 to 479 cm⁻¹.", "The forces are those of its calculated ferromagnetic order at 0 K.", "Its d or f orbitals are ordered, and how its modes split depends on which of their states the search found.", "The remaining notes are on the crystal's structure and ground state.", "The crystal's relaxation began in space group R-3 with 8 atoms in the primitive cell, and didn't keep that symmetry.", "The crystal lies 30 meV per atom above another structure of this formula, one from our own calculations in space group C2/c.", "The magnetic order is undecided, since the lowest states are too close to rank with confidence."]}, "run_times": {"this_property": ["Our DFT code, r²SCAN+U single point, 124 runs (spin-polarised): from 18 s (8 atoms, 576 k-points) to 55 s (16 atoms, 288 k-points) on 16 vCPUs (AMD EPYC), summing to 82 min.", "Our DFT code, PBEsol+U single point, 4 runs (8 atoms, spin-polarised): from 7 s (48 k-points, light settings) to 10 s (100 k-points) on 4 vCPUs (AMD EPYC), summing to 34 s.", "Our DFT code, PBEsol+U single point, 2 runs (8 atoms, spin-polarised): 12 s (384 k-points) and 12 s (7×7×7 k-mesh) on 16 vCPUs (AMD EPYC).", "Our DFT code, PBEsol+U search for the lowest filling of the orbitals, 2 runs (8 atoms, 3×3×3 k-mesh, spin-polarised, light settings): 5 s each on 4 vCPUs (AMD EPYC).", "Our DFT code, PBEsol+U relaxation, 2 runs (8 atoms, 180 k-points, spin-polarised): 8 s (2 steps) and 21 s (11 steps) on 16 vCPUs (AMD EPYC).", "Our DFT code, PBEsol+U single point with band energies, 2 runs (8 atoms, 7×7×7 k-mesh, spin-polarised): 13 s (bands at 65 k-points) and 15 s (bands at 487 k-points) on 16 vCPUs (AMD EPYC).", "Our DFT code, PBEsol+U DFPT permittivity and Born charges with their ground state (8 atoms, 7×7×7 k-mesh, further k-points of its own for the field's response, spin-polarised): 50 s on 16 vCPUs (AMD EPYC).", "phonopy, phonon spectrum and thermal properties from given force constants (8 atoms): 4 s on 4 vCPUs (AMD EPYC).", "phonopy, phonon density of states from given force constants (8 atoms): 3 s on 4 vCPUs (AMD EPYC).", "phonopy, phonon dispersion from given force constants (8 atoms): 2 s on 4 vCPUs (AMD EPYC).", "Together these used 23 vCPU-hours."]}}